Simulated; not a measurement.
{"formula": "Mg2Zn3SeS4", "space_group": "I-4m2", "property": "point defect", "of": {"defect": "Al on Zn's site", "site": ["Zn", "2a", 0, 0, 0]}, "method": {"name": "HSE06 supercell at one k-point, with the atoms held where r²SCAN left them after a search in PBEsol, and corrected for its size", "program": "VASP 6.6.1, with our DFT code for the band gap and the permittivities, and pydefect 0.10.1 for the correction"}, "notes": ["Charges from +1 to −1 were calculated, in a supercell of 90 atoms whose images lie 11.7 Å apart. There, at one mean-value k-point, away from Γ, VASP relaxed twelve defect structures with PBEsol, and then, with r²SCAN, the best at each charge that the defect held. A relaxation stops, often at its first step in the second functional, once it is predicted to gain under 4 meV more in the first or 8 meV in the second, and that gain is counted. One that runs out of steps may have up to 50 meV left. The size correction (after Kumagai and Oba) uses a static permittivity of 7.5 to 7.9 by axis. Of two sites it is on the one that is lowest at a charge of +1, by 0.01 eV in PBEsol. Its other charges were started only there, and on another site its levels may differ.", "Only the nearest neighbours are listed, so longer bonds may be left out.", "The remaining notes are on the crystal's structure and ground state.", "The gap in r²SCAN is typically 20 to 30% too narrow, by our tests."], "caution": "Some of these results are doubtful; see the notes after them.", "structure": {"cell": {"a": 3.917, "c": 27.898}, "sites": [["Mg", "4e", 0, 0, 0.1925], ["Zn", "2a", 0, 0, 0], ["Zn", "4e", 0, 0, 0.4066], ["Se", "2c", 0, 0.5, 0.25], ["S", "4f", 0, 0.5, 0.0467], ["S", "4f", 0, 0.5, 0.6403]], "relaxed_in": "r²SCAN", "starting_structure": "a calculated one, made by putting other elements into a structure from the Materials Project or the Crystallography Open Database and relaxing it with the learned potential PET-OMat"}, "values": {"host_band_gap_eV": 3.53, "stable_charges": [1, 0], "transition_levels": [{"charges": "+1/0", "above_valence_band_eV": 3.48, "below_conduction_band_eV": 0.05, "kind": "shallow donor"}]}, "ground_state": {"method": "r²SCAN", "program": "our DFT code", "energy_above_hull_meV_per_atom": 41, "magnetic_order": "none"}, "notes_on_the_results": {"notes": ["VASP then ran HSE06 on three of the defect's structures and on the perfect cell, with the atoms held. Those are the states that were stable in r²SCAN or might become so, and the hybrid hasn't tested any other charge. The valence-band top is the perfect cell's highest level, moved by r²SCAN's step from its k-point to the true top, and the gap of 3.5 eV is HSE06's by our DFT code.", "As the Fermi level rises through the gap, the defect's charge goes from +1 to 0. (+1/0) is shallow: no deeper state of its electron was found, and a hydrogen-like model with a calculated band mass of 0.23 free-electron masses binds it by roughly 0.051 eV. No negative state was found to be stable in the gap (though the crossing (+1/−1) lies only 0.29 eV inside the conduction band).", "Counting from the valence-band top, the study from r²SCAN's energies, in the same gap, has (+1/0) shallow, about 0.051 eV from the conduction-band bottom by a hydrogen-like model.", "At a charge of +1, it has 4 S at 2.28 Å, where Zn had 4 S at 2.35 Å.", "In HSE06 some of the charge is in a band at a charge of 0, so that state is left out.", "These further numbers aren't settled. A state at a charge of 0 isn't counted, since some of the charge is in a band. If it is counted, then by HSE06's own states, at +1, 0 and −1, (+1/0) lies 0.31 eV inside the conduction band. The energy of so spread an electron depends on the cell. At its one k-point, the perfect crystal's lowest empty level lies 0.62 eV above the conduction-band bottom, and the electron gains up to 0.07 eV by exchange with itself.", "A shallow level's depth isn't the hybrid's own, since the model takes its mass and permittivity from the study in r²SCAN. HSE06 often makes so wide a gap too narrow, by a few tenths of an eV or, in the widest, by over 2 eV, so levels may lie further from one edge or both than is given, and one just inside the true gap may be missed."], "on_the_method": {"known_error": "Twenty donors' levels were 0.13 eV from measured ones on average, but the eight deeper than 0.1 eV were 0.3 off and the worst 1.2."}}, "run_times": {"this_property": ["Our DFT code, r²SCAN single point (10 atoms, 49 k-points): 7 s on 4 vCPUs (AMD EPYC).", "Our DFT code, HSE06 single point with band energies (10 atoms, 49 k-points, bands at 2 k-points): 62 s on 16 vCPUs (AMD EPYC).", "Our DFT code, r²SCAN single point with band energies (10 atoms, 144 k-points, bands at 4 k-points): 10 s on 4 vCPUs (AMD EPYC).", "Our DFT code, r²SCAN DFPT Γ-point phonons, permittivity and Born charges with their ground state (10 atoms, 81 k-points, further k-points of its own for the field's response): 51 s on 4 vCPUs (AMD EPYC 9R45).", "pydefect, finite-size charge corrections, 13 runs: 2 to 3 s each on 4 vCPUs (AMD EPYC), summing to 34 s.", "Its runs, timed or not, include those on the perfect crystal, and the semilocal search for the defect's structures."]}}